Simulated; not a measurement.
{"formula": "TbH3", "space_group": "Fm-3m", "property": "orbital make-up of the electronic states", "method": {"name": "r²SCAN, with Löwdin's projections of the states", "program": "our DFT code", "known_error": "In our tests on 61 crystals, our DFT code and VASP agreed within 0.05 eV on a centre and 1 point on a share nine times in ten, but another choice of orbitals often changes a share by 10 to 60% of itself, and typically moves a centre by 0.1 eV, or by 0.3 for an early metal's d and 0.7 for a metal's p."}, "notes": ["Our DFT code projects the states on free atoms' orbitals, made orthogonal by Löwdin's method, and our own script averages over energy, so counts and shares are approximate.", "A shell's centre is the mean energy of the middle 80% of its filled states, over all its element's atoms, and its marks are the means around their 10% and 90% points. Its count includes its share of the bonds, so a formally empty shell has one too.", "Energies are from the Fermi level, and states are counted down to −12 eV, or −17 for Tb 5d. A shell may have gaps between its marks, so its centre is a mean and needn't be a level. Weight in a distant band can pull a mark far out, and the centre too.", "Densities of states are of both spins, and are converged to about 5%, except beside narrow peaks and in dips. Those at the Fermi level are averaged over about 0.1 eV, so beside a steep edge they take in its tail.", "The rest of the states lies in shells that aren't named, such as most elements' outer s, or in no orbital, as between the atoms. Most metals' empty p shells aren't projected on, so their neighbours' counts and shares take in part of that weight.", "The d shell of Tb is wide enough to take in part of the neighbours' states, so its weight in the filled states and at the Fermi level can be too high.", "The remaining notes are on the crystal's structure and ground state.", "A real form can lie above another if it is made at high pressure or temperature. DFT can also misrank two forms, as r²SCAN puts rutile above anatase, and hcp Co above bcc.", "Tb is calculated as trivalent, with its 4f electrons held in the core, so their moment and levels are left out. Its PAW file is pslibrary's, regenerated with an added f projector that was set by agreement with VASP."], "caution": "The crystal's structure or ground state is in some doubt; see the notes after the results.", "structure": {"cell": {"a": 5.179}, "sites": [["Tb", "4a", 0, 0, 0], ["H", "4b", 0.5, 0.5, 0.5], ["H", "8c", 0.25, 0.25, 0.25]], "relaxed_in": "r²SCAN", "starting_structure": "a calculated one from the Materials Project"}, "values": {"filled_shells": {"Tb 5d": {"electrons_per_atom": 2.0, "centre_eV": -5.68, "lower_mark_eV": -7.3, "upper_mark_eV": -3.2}, "H 1s": {"electrons_per_atom": 1.1, "centre_eV": -5.79, "lower_mark_eV": -8.2, "upper_mark_eV": -2.9}}, "states_at_the_fermi_level_per_eV_per_atom": 0.061, "mean_states_per_eV_per_atom_in_ranges_from_the_fermi_level": {"−1.5 to 0 eV": 0.022, "−0.3 to 0 eV": 0.021, "0 to 0.3 eV": 0.14, "0 to 1.5 eV": 0.34}, "shares_at_the_fermi_level_percent": {"Tb 5d": 91, "H 1s": 8, "the rest": 1}, "states_at_the_fermi_level_per_eV_per_atom_of_its_element": {"Tb 5d": 0.22, "H 1s": 0.007}}, "ground_state": {"method": "r²SCAN", "program": "our DFT code", "energy_above_hull_meV_per_atom": 75, "magnetic_order_without_4f_moments": "none"}, "notes_on_the_results": {"notes": ["Within 1.5 eV of the Fermi level the density of states, per eV and atom and averaged over about 0.1 eV, is highest (0.55) at +1.05 eV. Within 1.5 eV of the Fermi level it is lowest (0.013) at −0.25 eV.", "The remaining notes are on the crystal's structure and ground state.", "The crystal lies 75 meV per atom above another structure of this formula, one from the Materials Project in space group P-3c1."]}, "run_times": {"this_property": ["Our DFT code, r²SCAN single point with density of states (4 atoms, 12×12×12 k-mesh, 22×22×22 k-mesh for the density of states): 5 s on 4 vCPUs (AMD EPYC)."]}}